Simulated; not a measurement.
{"material": "NiAs₂ on Cd₂SeTe(110)", "family": "metallic compounds on III–V and II–VI semiconductors", "design": {"semiconductor": "Cd2SeTe", "face": "(110)", "contact": "NiAs2"}, "name": "NiAs₂ on Cd₂SeTe(110)", "semiconductor": "Cd2SeTe", "semiconductor_face": "(110)", "contact": "NiAs2", "contact_structure": "relaxed from COD 9012572", "contact_space_group": "Pnnm", "spin": "none, so any magnetic order is left out", "terminating_element": null, "segregated_element": null, "method": "Periodic cells of alternating semiconductor and contact, each with two interfaces and its own orientation of the contact, which takes the strain. The learned potential PET-MAD chose each cell's endings and arrangement. Our DFT code then relaxed all but the semiconductor's middle in r²SCAN (PAW, 480 eV). A barrier joins r²SCAN's Fermi level to the bulk's HSE06 band edges through the electrostatic potential in that middle, with spin–orbit coupling in the valence edge. It and the interface energy are means of the cell's two interfaces. The interface energy is against the bulk semiconductor and the strained contact, whose strain energy is the learned potential's, at the chemical potentials given, which are in the middle of any range that is left free, and against the pure element for any added atoms. That with no reservoir has each cell at the potentials that favour it least, of those that the two crystals allow with the difference between the two mixed elements held as given. A relaxation has settled once its forces are under 0.12 eV/Å and the next step promises under 0.03 eV, or once they are under 0.35 eV/Å and two steps have gained under 0.03 eV.", "check_against_measurements": {"summary": "This method failed its comparison with measurements on such contacts. Against 47 published barriers of cleanly laid contacts on III–V crystals, nearly all pure metals and two on an antimony-covered face, it was 0.30 eV off (root mean square), and 0.19 eV too low on average. The difference between two contacts on one crystal was 0.22 eV off, which is worse than the 0.17 eV of predicting none, though the difference between two semiconductors under one metal did beat that. These compounds, the ordered alloys and interface energies are unchecked. So these values are this method's, and aren't known to be a real contact's.", "properties": {}}, "notes": ["arsenic's chemical potential is against its layers as r²SCAN relaxed them, which lie much further apart than in grey arsenic", "every interface is clean and at 0 K; the search lets the outer 3 to 4 Å of each crystal mix, which for a reactive metal can take up most or all of the contact, as that may be only 11 Å thick", "the search is short and can miss the lowest arrangement, and the barriers have no image lowering or band bending", "the k-mesh is shifted to leave out the zone's centre, so states at a band's very edge aren't sampled; a negative barrier means that the Fermi level lies in the band, and its size is rough", "VASP supplied the band edges' small steps from the k-mesh to the true extrema, and the spin–orbit shift", "the two mixed elements' chemical potentials differ as the energies of formation of CdSe and CdTe do, or as nearly as the contact allows", "Cd₂SeTe is an ordered crystal, which stands for the alloy with equal parts", "a parent compound's calculated gap is 0.2 to 0.4 eV too narrow, so this crystal's is probably narrower than the real alloy's", "the comparison with measurements above has no II–VI crystal; in a separate one, electron barriers on ZnS, ZnTe and CdTe were nearly 0.4 eV too low"], "caution": "Some of these results are doubtful; see the notes after them.", "electron_barrier_eV": 0.16, "hole_barrier_eV": 0.94, "hse06_band_gap_eV": 1.1, "interface_energy_J_per_m2": 0.98, "interface_energy_with_no_reservoir_J_per_m2": 1.1, "values_are": "means over the cells", "cells_without_a_result": 0, "barrier_standard_error_eV": 0.1, "barrier_standard_error_is": "from the 0.14 eV by which such a contact's cells usually scatter", "chemical_potentials_against_the_elements_eV": {"Cd": -0.55, "Se": -0.95, "Te": -0.55, "Ni": -0.42, "As": -0.21}, "cells": [{"contact_face": "(001)", "contact_strains_percent": [4.2, -0.2], "area_angstrom2": 113.9, "formula": "As64Cd51Ni32Se24Te28", "electron_barrier_eV": 0.07, "hole_barrier_eV": 1.02, "interface_energy_J_per_m2": 0.92, "rough_electron_barriers_at_the_semiconductors_upper_and_lower_faces_from_the_field_in_its_middle_eV": [0.16, -0.01], "k_mesh": [4, 2, 1], "largest_force_eV_per_angstrom": 0.085, "relaxation_settled": true, "thickest_mixed_layer_angstrom": 0.0, "contact_atoms": 96, "contact_atoms_over_3.6_angstrom_from_the_semiconductors": 72, "structure_from_the_learned_potential": {"lattice_angstrom": [[4.501, 6.324, 0.0], [-13.502, 6.324, 0.0], [0.133, 0.34, 43.605]], "species": ["As", "As", "As", "As", "Ni", "As", "As", "As", "As", "Ni", "Ni", "Ni", "Ni", "Ni", "As", "As", "As", "As", "Ni", "Ni", "As", "As", "As", "As", "Cd", "Te", "Cd", "Cd", "Te", "Te", "Cd", "Te", "Cd", "Se", "Se", "Cd", "Cd", "Se", "Cd", "Se", "Te", "Te", "Te", "Te", "Cd", "Cd", "Cd", "Cd", "Se", "Cd", "Se", "Cd", "Se", "Cd", "Se", "Cd", "Cd", "Te", "Cd", "Te", "Cd", "Te", "Cd", "Te", "Se", "Cd", "Se", "Cd", "Se", "Cd", "Se", "Cd", "Cd", "Te", "Cd", "Te", "Cd", "Te", "Cd", "Te", "Se", "Cd", "Se", "Cd", "Se", "Cd", "Se", "Cd", "Cd", "Te", "Cd", "Te", "Cd", "Te", "Cd", "Te", "Se", "Cd", "Se", "Cd", "Se", "Cd", "Se", "Cd", "Cd", "Cd", "Cd", "Te", "Te", "Te", "Te", "Cd", "Se", "Cd", "Cd", "Se", "Cd", "Cd", "Se", "Se", "Te", "Cd", "Te", "Cd", "Te", "Cd", "Te", "As", "As", "As", "As", "As", "As", "Ni", "Ni", "Ni", "As", "As", "Ni", "As", "As", "Ni", "Ni", "Ni", "As", "As", "Ni", "As", "As", "As", "As", "As", "As", "As", "As", "Ni", "Ni", "Ni", "Ni", "As", "As", "As", "As", "Ni", "Ni", "Ni", "Ni", "As", "As", "As", "As", "As", "As", "As", "As", "As", "As", "As", "As", "Ni", "Ni", "Ni", "Ni", "As", "As", "As", "As", "Ni", "Ni", "Ni", "Ni", "As", "As", "As", "As", "As", "As", "As", "As"], "cartesian_positions_angstrom": [[-2.82, 4.825, -17.619], [-5.068, 7.486, -17.578], [-3.953, 9.679, -17.572], [-10.679, 5.915, -17.543], [-0.535, 4.594, -17.599], [-9.657, 8.157, -17.538], [-3.852, 2.613, -17.574], [1.768, 4.272, -17.558], [2.73, 6.566, -17.546], [-7.356, 7.818, -17.456], [-6.151, 2.996, -17.47], [-12.985, 6.198, -17.455], [-3.97, 6.129, -16.204], [-9.559, 4.62, -16.07], [0.828, 1.77, -16.062], [-7.736, 5.946, -15.989], [-2.138, 7.537, -15.973], [-0.056, 6.216, -15.923], [-10.757, 9.367, -15.887], [-2.794, 1.492, -15.887], [-6.878, 9.536, -15.769], [-5.667, 4.684, -15.708], [-8.958, 10.872, -15.642], [-1.135, 3.145, -15.667], [-8.981, 6.233, -13.635], [-11.147, 8.076, -13.592], [-4.634, 6.247, -13.559], [-8.867, 12.43, -13.478], [-6.774, 8.194, -13.412], [2.114, 7.407, -13.403], [-0.202, 5.56, -13.376], [-2.208, 7.759, -13.306], [-2.42, 3.042, -11.376], [-4.489, 4.771, -11.313], [-8.951, 4.948, -11.289], [-6.772, 3.441, -11.275], [2.34, 3.321, -11.196], [-8.963, 11.157, -11.121], [-6.674, 9.82, -11.119], [-0.112, 4.433, -11.06], [-2.251, 7.939, -9.097], [-6.667, 7.954, -9.021], [-11.231, 7.916, -8.988], [-2.346, 1.533, -8.988], [-4.457, 6.196, -9.018], [-0.072, 6.154, -8.971], [-8.936, 6.313, -8.938], [4.474, 6.299, -8.878], [-8.972, 4.752, -6.764], [-6.719, 9.603, -6.73], [-4.517, 4.75, -6.768], [-6.744, 3.235, -6.771], [-8.992, 11.052, -6.725], [2.243, 3.281, -6.73], [-0.038, 4.708, -6.728], [-2.297, 3.249, -6.75], [-9.002, 6.213, -4.5], [-6.751, 7.905, -4.5], [-4.501, 6.213, -4.5], [-2.25, 7.905, -4.5], [-9.002, 12.537, -4.5], [-11.252, 7.905, -4.5], [0.0, 6.213, -4.5], [-2.25, 1.58, -4.5], [-9.002, 4.744, -2.25], [-6.751, 9.598, -2.25], [-4.501, 4.744, -2.25], [-6.751, 3.273, -2.25], [-9.002, 11.068, -2.25], [2.25, 3.273, -2.25], [0.0, 4.744, -2.25], [-2.25, 3.273, -2.25], [-9.002, 6.213, 0.0], [-6.751, 7.905, 0.0], [-4.501, 6.213, 0.0], [-2.25, 7.905, 0.0], [-9.002, 12.537, 0.0], [-11.252, 7.905, 0.0], [0.0, 6.213, 0.0], [-2.25, 1.58, 0.0], [-9.002, 4.744, 2.25], [-6.751, 9.598, 2.25], [-4.501, 4.744, 2.25], [-6.751, 3.273, 2.25], [-9.002, 11.068, 2.25], [2.25, 3.273, 2.25], [0.0, 4.744, 2.25], [-2.25, 3.273, 2.25], [-9.002, 6.213, 4.5], [-6.751, 7.905, 4.5], [-4.501, 6.213, 4.5], [-2.25, 7.905, 4.5], [-9.002, 12.537, 4.5], [-11.252, 7.905, 4.5], [0.0, 6.213, 4.5], [-2.25, 1.58, 4.5], [-9.041, 4.716, 6.722], [-6.8, 9.577, 6.752], [-4.464, 4.745, 6.734], [-6.744, 3.319, 6.703], [-9.024, 11.069, 6.768], [2.254, 3.224, 6.791], [0.018, 4.739, 6.755], [-2.218, 3.25, 6.761], [-4.446, 6.344, 8.877], [0.031, 6.266, 8.956], [-9.099, 6.198, 8.953], [-6.82, 7.829, 8.96], [-2.174, 1.556, 9.026], [-2.181, 7.987, 8.966], [-11.312, 7.911, 9.098], [-8.975, 12.388, 9.11], [-9.17, 4.5, 11.044], [-2.18, 3.448, 11.059], [-6.661, 3.512, 11.083], [-4.372, 4.926, 11.165], [2.358, 3.373, 11.257], [-7.047, 9.453, 11.247], [0.054, 4.822, 11.25], [-9.002, 11.179, 11.444], [-6.96, 7.403, 13.274], [-4.188, 6.433, 13.392], [-2.006, 8.334, 13.433], [-9.047, 5.39, 13.477], [-2.585, 1.822, 13.534], [-0.238, 6.105, 13.577], [-11.675, 8.564, 13.944], [-2.737, 5.275, 15.471], [1.705, 4.562, 15.583], [-3.824, 10.12, 15.606], [3.025, 6.815, 15.596], [-3.769, 3.06, 15.623], [-10.472, 6.123, 15.643], [-6.079, 3.287, 15.636], [-12.696, 6.691, 15.677], [-7.214, 8.18, 15.676], [-9.518, 8.392, 15.696], [-4.951, 7.927, 15.748], [-0.497, 4.959, 15.906], [-8.702, 11.298, 17.284], [-5.664, 4.954, 17.268], [-3.824, 6.52, 17.29], [-2.669, 1.753, 17.299], [-10.566, 9.733, 17.322], [-6.767, 9.75, 17.336], [-7.591, 6.49, 17.339], [-9.415, 4.95, 17.381], [-0.854, 3.245, 17.352], [-2.007, 8.069, 17.367], [-0.032, 6.638, 17.358], [1.126, 1.854, 17.452], [-2.773, 5.313, 19.068], [-3.882, 10.043, 19.105], [-9.495, 8.481, 19.074], [2.875, 6.875, 19.077], [-7.178, 8.114, 19.093], [-12.797, 6.527, 19.095], [-0.443, 4.956, 19.03], [-6.068, 3.368, 19.077], [-4.861, 7.746, 19.064], [-10.471, 6.181, 19.111], [1.894, 4.599, 19.086], [-3.743, 3.014, 19.058], [-3.812, 6.529, 20.84], [-9.429, 4.952, 20.867], [-10.553, 9.692, 20.828], [-2.688, 1.793, 20.808], [-5.656, 4.985, 20.831], [-6.771, 9.728, 20.846], [1.098, 1.83, 20.834], [-0.036, 6.573, 20.796], [-1.967, 8.078, 20.827], [-7.581, 6.497, 20.845], [-8.701, 11.23, 20.836], [-0.842, 3.333, 20.793], [-2.758, 5.304, 22.591], [-3.886, 10.052, 22.62], [-9.499, 8.463, 22.583], [2.874, 6.87, 22.543], [-7.179, 8.115, 22.598], [-12.811, 6.529, 22.584], [-0.432, 4.946, 22.535], [-6.065, 3.376, 22.586], [-4.86, 7.754, 22.609], [-10.49, 6.183, 22.608], [1.892, 4.596, 22.562], [-3.744, 3.02, 22.562], [-3.814, 6.52, 24.378], [-9.447, 4.972, 24.379], [-10.554, 9.702, 24.317], [-2.671, 1.77, 24.278], [-5.659, 4.958, 24.368], [-6.803, 9.741, 24.355], [1.097, 1.817, 24.348], [-0.011, 6.564, 24.278], [-1.946, 8.073, 24.322], [-7.586, 6.52, 24.368], [-8.731, 11.264, 24.347], [-0.835, 3.33, 24.281]]}, "structure_relaxed_in_r2scan": {"lattice_angstrom": [[4.501, 6.324, 0.0], [-13.502, 6.324, 0.0], [0.143, 0.352, 43.593]], "species": ["As", "As", "As", "As", "Ni", "As", "As", "As", "As", "Ni", "Ni", "Ni", "Ni", "Ni", "As", "As", "As", "As", "Ni", "Ni", "As", "As", "As", "As", "Cd", "Te", "Cd", "Cd", "Te", "Te", "Cd", "Te", "Cd", "Se", "Se", "Cd", "Cd", "Se", "Cd", "Se", "Te", "Te", "Te", "Te", "Cd", "Cd", "Cd", "Cd", "Se", "Cd", "Se", "Cd", "Se", "Cd", "Se", "Cd", "Cd", "Te", "Cd", "Te", "Cd", "Te", "Cd", "Te", "Se", "Cd", "Se", "Cd", "Se", "Cd", "Se", "Cd", "Cd", "Te", "Cd", "Te", "Cd", "Te", "Cd", "Te", "Se", "Cd", "Se", "Cd", "Se", "Cd", "Se", "Cd", "Cd", "Te", "Cd", "Te", "Cd", "Te", "Cd", "Te", "Se", "Cd", "Se", "Cd", "Se", "Cd", "Se", "Cd", "Cd", "Cd", "Cd", "Te", "Te", "Te", "Te", "Cd", "Se", "Cd", "Cd", "Se", "Cd", "Cd", "Se", "Se", "Te", "Cd", "Te", "Cd", "Te", "Cd", "Te", "As", "As", "As", "As", "As", "As", "Ni", "Ni", "Ni", "As", "As", "Ni", "As", "As", "Ni", "Ni", "Ni", "As", "As", "Ni", "As", "As", "As", "As", "As", "As", "As", "As", "Ni", "Ni", "Ni", "Ni", "As", "As", "As", "As", "Ni", "Ni", "Ni", "Ni", "As", "As", "As", "As", "As", "As", "As", "As", "As", "As", "As", "As", "Ni", "Ni", "Ni", "Ni", "As", "As", "As", "As", "Ni", "Ni", "Ni", "Ni", "As", "As", "As", "As", "As", "As", "As", "As"], "cartesian_positions_angstrom": [[-2.835, 4.8, -17.614], [-5.084, 7.481, -17.531], [-3.964, 9.698, -17.553], [-10.676, 5.897, -17.533], [-0.547, 4.574, -17.616], [-9.689, 8.155, -17.512], [-3.856, 2.587, -17.591], [1.757, 4.249, -17.556], [2.721, 6.56, -17.532], [-7.383, 7.8, -17.479], [-6.154, 2.98, -17.498], [-12.989, 6.18, -17.484], [-3.962, 6.114, -16.214], [-9.572, 4.602, -16.036], [0.782, 1.744, -15.996], [-7.746, 5.946, -15.98], [-2.132, 7.524, -15.967], [-0.064, 6.188, -15.9], [-10.791, 9.367, -15.867], [-2.817, 1.491, -15.893], [-6.9, 9.506, -15.779], [-5.667, 4.669, -15.736], [-8.969, 10.87, -15.651], [-1.182, 3.178, -15.662], [-8.95, 6.244, -13.615], [-11.103, 8.089, -13.575], [-4.626, 6.242, -13.606], [-8.859, 12.457, -13.502], [-6.744, 8.209, -13.412], [2.109, 7.412, -13.4], [-0.202, 5.565, -13.346], [-2.222, 7.762, -13.293], [-2.41, 3.05, -11.396], [-4.478, 4.777, -11.313], [-8.935, 4.955, -11.252], [-6.76, 3.448, -11.281], [2.35, 3.347, -11.201], [-8.95, 11.172, -11.122], [-6.662, 9.841, -11.131], [-0.104, 4.427, -11.022], [-2.248, 7.942, -9.092], [-6.664, 7.962, -9.024], [-11.225, 7.926, -8.984], [-2.342, 1.536, -8.993], [-4.457, 6.194, -9.03], [-0.068, 6.154, -8.97], [-8.934, 6.316, -8.926], [4.481, 6.298, -8.888], [-8.968, 4.754, -6.752], [-6.719, 9.61, -6.742], [-4.514, 4.756, -6.764], [-6.74, 3.241, -6.78], [-8.988, 11.059, -6.72], [2.244, 3.293, -6.738], [-0.038, 4.711, -6.716], [-2.295, 3.253, -6.764], [-9.002, 6.213, -4.5], [-6.751, 7.905, -4.5], [-4.501, 6.213, -4.5], [-2.25, 7.905, -4.5], [-9.002, 12.537, -4.5], [-11.252, 7.905, -4.5], [0.0, 6.213, -4.5], [-2.25, 1.58, -4.5], [-9.002, 4.744, -2.25], [-6.751, 9.598, -2.25], [-4.501, 4.744, -2.25], [-6.751, 3.273, -2.25], [-9.002, 11.068, -2.25], [2.25, 3.273, -2.25], [0.0, 4.744, -2.25], [-2.25, 3.273, -2.25], [-9.002, 6.213, 0.0], [-6.751, 7.905, 0.0], [-4.501, 6.213, 0.0], [-2.25, 7.905, 0.0], [-9.002, 12.537, 0.0], [-11.252, 7.905, 0.0], [0.0, 6.213, 0.0], [-2.25, 1.58, 0.0], [-9.002, 4.744, 2.25], [-6.751, 9.598, 2.25], [-4.501, 4.744, 2.25], [-6.751, 3.273, 2.25], [-9.002, 11.068, 2.25], [2.25, 3.273, 2.25], [0.0, 4.744, 2.25], [-2.25, 3.273, 2.25], [-9.002, 6.213, 4.5], [-6.751, 7.905, 4.5], [-4.501, 6.213, 4.5], [-2.25, 7.905, 4.5], [-9.002, 12.537, 4.5], [-11.252, 7.905, 4.5], [0.0, 6.213, 4.5], [-2.25, 1.58, 4.5], [-9.04, 4.718, 6.713], [-6.799, 9.585, 6.76], [-4.463, 4.748, 6.726], [-6.744, 3.325, 6.714], [-9.022, 11.073, 6.761], [2.254, 3.233, 6.8], [0.016, 4.743, 6.751], [-2.22, 3.255, 6.772], [-4.455, 6.337, 8.883], [0.023, 6.257, 8.969], [-9.095, 6.193, 8.955], [-6.821, 7.842, 8.966], [-2.178, 1.548, 9.02], [-2.187, 7.988, 8.97], [-11.302, 7.92, 9.1], [-8.965, 12.387, 9.115], [-9.172, 4.501, 11.033], [-2.185, 3.43, 11.081], [-6.668, 3.52, 11.098], [-4.372, 4.917, 11.142], [2.367, 3.393, 11.28], [-7.05, 9.466, 11.277], [0.043, 4.813, 11.24], [-8.997, 11.204, 11.454], [-6.964, 7.402, 13.271], [-4.189, 6.423, 13.39], [-1.993, 8.334, 13.439], [-9.055, 5.404, 13.481], [-2.574, 1.799, 13.551], [-0.223, 6.077, 13.604], [-11.668, 8.499, 13.893], [-2.745, 5.261, 15.468], [1.698, 4.537, 15.585], [-3.822, 10.126, 15.621], [3.022, 6.814, 15.628], [-3.758, 3.038, 15.639], [-10.477, 6.125, 15.671], [-6.07, 3.284, 15.635], [-12.711, 6.686, 15.689], [-7.217, 8.172, 15.682], [-9.52, 8.396, 15.681], [-4.944, 7.924, 15.727], [-0.495, 4.964, 15.952], [-8.706, 11.284, 17.271], [-5.671, 4.962, 17.254], [-3.829, 6.521, 17.31], [-2.668, 1.751, 17.335], [-10.562, 9.731, 17.338], [-6.757, 9.741, 17.332], [-7.612, 6.486, 17.324], [-9.415, 4.941, 17.417], [-0.841, 3.213, 17.329], [-2.023, 8.086, 17.358], [-0.022, 6.66, 17.34], [1.142, 1.83, 17.447], [-2.772, 5.324, 19.061], [-3.874, 10.029, 19.11], [-9.492, 8.484, 19.081], [2.881, 6.857, 19.078], [-7.183, 8.108, 19.098], [-12.789, 6.516, 19.114], [-0.442, 4.962, 19.032], [-6.064, 3.373, 19.08], [-4.868, 7.744, 19.068], [-10.465, 6.196, 19.11], [1.9, 4.593, 19.081], [-3.73, 3.038, 19.064], [-3.814, 6.53, 20.839], [-9.424, 4.95, 20.86], [-10.548, 9.693, 20.829], [-2.679, 1.796, 20.805], [-5.654, 4.991, 20.822], [-6.752, 9.72, 20.835], [1.108, 1.834, 20.825], [-0.032, 6.587, 20.779], [-1.978, 8.087, 20.831], [-7.584, 6.499, 20.835], [-8.692, 11.213, 20.822], [-0.842, 3.331, 20.77], [-2.755, 5.308, 22.582], [-3.885, 10.045, 22.622], [-9.496, 8.46, 22.583], [2.886, 6.87, 22.533], [-7.176, 8.121, 22.593], [-12.808, 6.525, 22.56], [-0.427, 4.948, 22.505], [-6.062, 3.378, 22.588], [-4.857, 7.762, 22.612], [-10.493, 6.184, 22.595], [1.894, 4.601, 22.549], [-3.739, 3.027, 22.557], [-3.806, 6.527, 24.359], [-9.448, 4.968, 24.344], [-10.554, 9.702, 24.29], [-2.669, 1.758, 24.25], [-5.667, 4.97, 24.364], [-6.813, 9.752, 24.348], [1.11, 1.81, 24.317], [-0.013, 6.55, 24.265], [-1.938, 8.062, 24.31], [-7.586, 6.525, 24.358], [-8.738, 11.268, 24.334], [-0.824, 3.318, 24.272]]}}, {"contact_face": "(110)", "contact_strains_percent": [4.0, 2.9], "area_angstrom2": 85.4, "formula": "As46Cd39Ni18Se18Te21", "electron_barrier_eV": 0.24, "hole_barrier_eV": 0.86, "interface_energy_J_per_m2": 1.04, "rough_electron_barriers_at_the_semiconductors_upper_and_lower_faces_from_the_field_in_its_middle_eV": [0.3, 0.18], "k_mesh": [4, 2, 1], "largest_force_eV_per_angstrom": 0.088, "relaxation_settled": true, "thickest_mixed_layer_angstrom": 0.0, "contact_atoms": 64, "contact_atoms_over_3.6_angstrom_from_the_semiconductors": 55, "structure_from_the_learned_potential": {"lattice_angstrom": [[4.501, 6.324, 0.0], [-9.002, 6.324, 0.0], [1.686, -2.334, 43.392]], "species": ["As", "As", "Ni", "Ni", "Ni", "Ni", "Ni", "Ni", "As", "As", "As", "As", "As", "As", "As", "As", "As", "Te", "Te", "Te", "Cd", "Cd", "Cd", "Cd", "Cd", "Cd", "Se", "Se", "Se", "Te", "Te", "Te", "Cd", "Cd", "Cd", "Se", "Cd", "Se", "Cd", "Se", "Cd", "Cd", "Te", "Cd", "Te", "Cd", "Te", "Se", "Cd", "Se", "Cd", "Se", "Cd", "Cd", "Te", "Cd", "Te", "Cd", "Te", "Se", "Cd", "Se", "Cd", "Se", "Cd", "Cd", "Te", "Cd", "Te", "Cd", "Te", "Se", "Cd", "Se", "Cd", "Se", "Cd", "Cd", "Cd", "Cd", "Te", "Te", "Te", "Se", "Se", "Se", "Cd", "Cd", "Cd", "Cd", "Cd", "Cd", "Te", "Te", "Te", "As", "As", "As", "As", "As", "As", "As", "As", "As", "Ni", "Ni", "Ni", "Ni", "Ni", "Ni", "As", "As", "As", "As", "As", "As", "As", "As", "As", "As", "As", "As", "As", "As", "Ni", "Ni", "Ni", "Ni", "Ni", "Ni", "As", "As", "As", "As", "As", "As", "As", "As", "As", "As", "As", "As"], "cartesian_positions_angstrom": [[-4.92, 9.642, -17.315], [-1.927, 7.414, -17.6], [-5.083, 2.98, -18.136], [-4.241, 7.243, -17.965], [-7.962, 5.188, -18.045], [-1.344, 5.172, -18.089], [-2.051, 0.938, -18.023], [-7.213, 9.352, -18.017], [1.014, 5.326, -17.505], [-6.321, 4.227, -16.538], [-3.419, 2.25, -16.566], [-9.372, 6.406, -16.623], [-4.503, 5.831, -16.033], [-2.382, 4.446, -16.055], [-8.13, 8.746, -15.935], [-7.881, 11.116, -15.123], [-5.427, 10.887, -15.109], [-2.204, 1.731, -13.571], [-2.122, 8.128, -13.882], [-6.87, 7.839, -13.626], [-0.158, -0.033, -12.939], [-0.0, 6.492, -13.12], [-4.292, 6.44, -13.415], [-2.189, 9.514, -11.449], [-2.305, 3.322, -11.275], [2.135, 3.269, -11.341], [-4.521, 10.884, -11.029], [-0.045, 4.778, -11.12], [-4.527, 4.841, -11.303], [-2.232, 7.946, -9.073], [-2.25, 1.605, -9.02], [-6.793, 7.878, -9.076], [-4.535, 12.513, -8.879], [-4.486, 6.258, -8.997], [0.003, 6.254, -8.872], [-4.51, 4.759, -6.771], [-2.242, 9.575, -6.766], [-4.522, 11.012, -6.696], [2.229, 3.212, -6.784], [-0.005, 4.712, -6.714], [-2.275, 3.264, -6.746], [-4.501, 6.213, -4.5], [-2.25, 7.905, -4.5], [-4.501, 12.537, -4.5], [-6.751, 7.905, -4.5], [0.0, 6.213, -4.5], [2.25, 7.905, -4.5], [-4.501, 4.744, -2.25], [-2.25, 9.598, -2.25], [-4.501, 11.068, -2.25], [2.25, 3.273, -2.25], [0.0, 4.744, -2.25], [-2.25, 3.273, -2.25], [-4.501, 6.213, 0.0], [-2.25, 7.905, 0.0], [-4.501, 12.537, 0.0], [-6.751, 7.905, 0.0], [0.0, 6.213, 0.0], [2.25, 7.905, 0.0], [-4.501, 4.744, 2.25], [-2.25, 9.598, 2.25], [-4.501, 11.068, 2.25], [2.25, 3.273, 2.25], [0.0, 4.744, 2.25], [-2.25, 3.273, 2.25], [-4.501, 6.213, 4.5], [-2.25, 7.905, 4.5], [-4.501, 12.537, 4.5], [-6.751, 7.905, 4.5], [0.0, 6.213, 4.5], [2.25, 7.905, 4.5], [-4.505, 4.734, 6.73], [-2.248, 9.57, 6.768], [-4.505, 11.04, 6.735], [2.251, 3.221, 6.792], [-0.004, 4.696, 6.703], [-2.266, 3.242, 6.764], [-4.501, 12.545, 8.933], [0.008, 6.2, 8.887], [-4.502, 6.272, 8.906], [-2.261, 1.578, 9.031], [-2.226, 7.921, 9.053], [-6.762, 7.933, 9.111], [-0.001, 4.644, 11.092], [-4.522, 11.053, 11.198], [-4.5, 4.796, 11.155], [-2.306, 3.252, 11.333], [-2.232, 9.634, 11.326], [2.261, 3.193, 11.513], [0.032, 0.324, 12.979], [-0.071, 6.511, 12.902], [-4.494, 6.52, 13.15], [2.189, 7.989, 13.647], [-2.228, 8.125, 13.704], [-6.742, 8.002, 13.89], [-1.016, 4.716, 15.222], [-3.463, 4.952, 15.321], [-4.281, 9.735, 16.187], [2.603, 4.88, 16.149], [-0.624, 6.912, 16.382], [-3.991, 2.996, 16.747], [-7.004, 5.074, 16.663], [-0.872, 0.769, 16.686], [-3.925, 6.023, 17.546], [-4.595, 8.383, 18.14], [-5.399, 4.137, 18.219], [-2.273, 2.116, 18.129], [1.508, 4.138, 18.172], [-8.256, 6.341, 18.274], [-1.671, 6.286, 18.319], [-0.87, 4.048, 17.62], [-6.902, 8.218, 17.744], [-2.269, 8.565, 18.761], [-5.164, 10.673, 18.743], [0.876, 6.44, 18.52], [-6.65, 5.447, 19.721], [-0.666, 1.272, 19.662], [-3.668, 3.35, 19.691], [-5.29, 7.452, 20.23], [0.785, 3.219, 20.248], [-2.316, 5.343, 20.309], [-2.232, 8.579, 21.21], [-5.194, 10.674, 21.254], [0.761, 6.497, 21.116], [-3.605, 6.645, 21.803], [-6.576, 8.743, 21.794], [-0.595, 4.568, 21.741], [-2.835, 10.864, 21.806], [3.151, 6.646, 21.735], [0.145, 8.748, 21.744], [-4.963, 4.718, 22.382], [-7.962, 6.816, 22.376], [-1.976, 2.611, 22.246], [-4.905, 7.936, 23.306], [1.055, 3.773, 23.25], [-1.894, 5.842, 23.346], [-3.518, 9.934, 23.854], [2.494, 5.724, 23.826], [-0.536, 7.852, 23.828], [-4.9, 4.749, 24.839], [-7.976, 6.868, 24.855], [-1.974, 2.607, 24.7]]}, "structure_relaxed_in_r2scan": {"lattice_angstrom": [[4.501, 6.324, 0.0], [-9.002, 6.324, 0.0], [1.704, -2.271, 43.398]], "species": ["As", "As", "Ni", "Ni", "Ni", "Ni", "Ni", "Ni", "As", "As", "As", "As", "As", "As", "As", "As", "As", "Te", "Te", "Te", "Cd", "Cd", "Cd", "Cd", "Cd", "Cd", "Se", "Se", "Se", "Te", "Te", "Te", "Cd", "Cd", "Cd", "Se", "Cd", "Se", "Cd", "Se", "Cd", "Cd", "Te", "Cd", "Te", "Cd", "Te", "Se", "Cd", "Se", "Cd", "Se", "Cd", "Cd", "Te", "Cd", "Te", "Cd", "Te", "Se", "Cd", "Se", "Cd", "Se", "Cd", "Cd", "Te", "Cd", "Te", "Cd", "Te", "Se", "Cd", "Se", "Cd", "Se", "Cd", "Cd", "Cd", "Cd", "Te", "Te", "Te", "Se", "Se", "Se", "Cd", "Cd", "Cd", "Cd", "Cd", "Cd", "Te", "Te", "Te", "As", "As", "As", "As", "As", "As", "As", "As", "As", "Ni", "Ni", "Ni", "Ni", "Ni", "Ni", "As", "As", "As", "As", "As", "As", "As", "As", "As", "As", "As", "As", "As", "As", "Ni", "Ni", "Ni", "Ni", "Ni", "Ni", "As", "As", "As", "As", "As", "As", "As", "As", "As", "As", "As", "As"], "cartesian_positions_angstrom": [[-4.94, 9.605, -17.293], [-1.939, 7.37, -17.526], [-5.093, 2.938, -18.154], [-4.269, 7.165, -18.008], [-7.976, 5.16, -18.064], [-1.347, 5.129, -18.129], [-2.07, 0.91, -18.059], [-7.251, 9.33, -17.99], [1.008, 5.313, -17.504], [-6.346, 4.181, -16.576], [-3.423, 2.221, -16.603], [-9.368, 6.417, -16.67], [-4.521, 5.808, -16.067], [-2.365, 4.427, -16.094], [-8.17, 8.768, -15.882], [-7.857, 11.155, -15.107], [-5.418, 10.946, -15.112], [-2.179, 1.77, -13.548], [-2.09, 8.142, -13.84], [-6.851, 7.823, -13.627], [-0.149, -0.027, -12.928], [0.041, 6.51, -13.1], [-4.27, 6.456, -13.43], [-2.173, 9.547, -11.433], [-2.296, 3.354, -11.27], [2.142, 3.27, -11.355], [-4.517, 10.886, -11.01], [-0.024, 4.786, -11.097], [-4.515, 4.864, -11.294], [-2.228, 7.952, -9.067], [-2.246, 1.618, -9.013], [-6.791, 7.885, -9.074], [-4.536, 12.517, -8.879], [-4.485, 6.261, -8.997], [0.009, 6.258, -8.865], [-4.507, 4.766, -6.765], [-2.239, 9.585, -6.773], [-4.517, 11.017, -6.692], [2.233, 3.223, -6.792], [-0.001, 4.716, -6.704], [-2.272, 3.275, -6.749], [-4.501, 6.213, -4.5], [-2.25, 7.905, -4.5], [-4.501, 12.537, -4.5], [-6.751, 7.905, -4.5], [0.0, 6.213, -4.5], [2.25, 7.905, -4.5], [-4.501, 4.744, -2.25], [-2.25, 9.598, -2.25], [-4.501, 11.068, -2.25], [2.25, 3.273, -2.25], [0.0, 4.744, -2.25], [-2.25, 3.273, -2.25], [-4.501, 6.213, 0.0], [-2.25, 7.905, 0.0], [-4.501, 12.537, 0.0], [-6.751, 7.905, 0.0], [0.0, 6.213, 0.0], [2.25, 7.905, 0.0], [-4.501, 4.744, 2.25], [-2.25, 9.598, 2.25], [-4.501, 11.068, 2.25], [2.25, 3.273, 2.25], [0.0, 4.744, 2.25], [-2.25, 3.273, 2.25], [-4.501, 6.213, 4.5], [-2.25, 7.905, 4.5], [-4.501, 12.537, 4.5], [-6.751, 7.905, 4.5], [0.0, 6.213, 4.5], [2.25, 7.905, 4.5], [-4.503, 4.734, 6.72], [-2.245, 9.576, 6.774], [-4.502, 11.038, 6.718], [2.252, 3.233, 6.793], [-0.005, 4.695, 6.69], [-2.267, 3.25, 6.769], [-4.503, 12.543, 8.912], [0.002, 6.189, 8.88], [-4.497, 6.263, 8.904], [-2.266, 1.571, 9.017], [-2.225, 7.923, 9.046], [-6.76, 7.926, 9.087], [-0.008, 4.614, 11.055], [-4.521, 11.034, 11.143], [-4.488, 4.787, 11.137], [-2.312, 3.231, 11.338], [-2.227, 9.649, 11.324], [2.269, 3.187, 11.487], [0.027, 0.305, 12.921], [-0.103, 6.507, 12.829], [-4.485, 6.501, 13.151], [2.174, 7.919, 13.614], [-2.221, 8.118, 13.673], [-6.751, 7.983, 13.84], [-1.028, 4.7, 15.229], [-3.476, 4.907, 15.315], [-4.254, 9.717, 16.265], [2.613, 4.885, 16.241], [-0.6, 6.897, 16.397], [-3.993, 2.992, 16.79], [-6.983, 5.094, 16.69], [-0.861, 0.801, 16.717], [-3.946, 6.002, 17.544], [-4.581, 8.39, 18.203], [-5.41, 4.13, 18.243], [-2.274, 2.114, 18.166], [1.497, 4.144, 18.218], [-8.254, 6.34, 18.31], [-1.685, 6.298, 18.32], [-0.884, 4.055, 17.645], [-6.914, 8.214, 17.707], [-2.266, 8.552, 18.797], [-5.155, 10.696, 18.697], [0.877, 6.446, 18.515], [-6.641, 5.456, 19.728], [-0.635, 1.291, 19.683], [-3.669, 3.355, 19.703], [-5.274, 7.458, 20.242], [0.784, 3.256, 20.274], [-2.328, 5.369, 20.31], [-2.246, 8.578, 21.237], [-5.204, 10.663, 21.253], [0.748, 6.504, 21.13], [-3.609, 6.652, 21.817], [-6.572, 8.737, 21.798], [-0.6, 4.583, 21.754], [-2.842, 10.855, 21.797], [3.155, 6.65, 21.738], [0.147, 8.768, 21.77], [-4.961, 4.73, 22.378], [-7.954, 6.819, 22.358], [-1.967, 2.626, 22.254], [-4.896, 7.936, 23.339], [1.066, 3.755, 23.233], [-1.914, 5.847, 23.352], [-3.521, 9.95, 23.856], [2.467, 5.728, 23.809], [-0.548, 7.858, 23.847], [-4.91, 4.795, 24.837], [-7.98, 6.893, 24.836], [-1.97, 2.614, 24.732]]}}], "notes_on_the_results": {"notes": ["at electron barriers under 0.14 eV the Fermi level is inside r²SCAN's own conduction band, whose electrons may hold the barrier up", "the search could add or remove atoms at the chemical potentials given, as if from a reservoir, and the interface energy includes what that gained; had the two crystals been their only source, with pure elements left over or the alloy's proportions shifted, the same cells would give 1.10 J/m², or less if those elements reacted in turn"]}, "run_times": ["structure search with the learned potential PET-MAD, 4 runs (101 to 199 atoms): 576 to 1,001 s each on 16 vCPUs (AMD EPYC).", "r²SCAN relaxation in our DFT code (199 atoms): 298 s on 60 vCPUs (AMD EPYC).", "r²SCAN single point in our DFT code (199 atoms): 980 s on 60 vCPUs (AMD EPYC).", "r²SCAN relaxation in our DFT code (142 atoms): 775 s on 16 vCPUs (Intel Xeon).", "r²SCAN single point in our DFT code (142 atoms): 155 s on 60 vCPUs (AMD EPYC)."]}